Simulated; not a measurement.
{"formula": "TaFeRhGa", "space_group": "F-43m", "property": "magnetocrystalline anisotropy and orbital moments", "method": {"name": "r²SCAN with spin–orbit coupling, in the projected form, by second variation, summed by tetrahedra", "program": "dft", "known_error": "On 20 ferromagnetic metals in our tests, given their measured structures and orders, it had the measured easy direction for 16 and the anisotropy constant within a factor of two for 10, but another order can reverse its sign. r²SCAN has no unique form for spins that can tilt. On 60 random magnets with small cells, in the DFT code but with smearing, older PAW data and coarser k-meshes, the spin–orbit part in its multicollinear form, which we trust less, differed from the projected form's by a median of 21%, and had the other sign for 6. In the projected form, second variation came within 10% of self-consistent runs for 56 of the 58 of those that had both."}, "notes": ["With so heavy an element, second variation can be a third off a self-consistent result.", "The anisotropy is for 0 K, and includes the dipolar energy. We haven't tested the orbital moments against measurements.", "The remaining notes are on the crystal's structure and ground state.", "r²SCAN puts the magnetic metals Cr, Fe and Co too low in energy beside many of their compounds, so one that has been made can seem unstable, most of all where that element is among its competing phases.", "r²SCAN can give a metal moments that are too large, or that the real one lacks, and can choose the wrong order."], "caution": "The crystal's structure or ground state is in some doubt; see the notes after the results.", "values": {"anisotropy_constant_MJ_per_m3": -0.49, "anisotropy_energy_meV_per_magnetic_atom": -0.17, "easy_plane_at_right_angles_to": "c", "direction_is_clear_of_the_k_point_error": true, "orbital_moments_μB": {"spins along c": {"Fe": 0.052, "Rh": 0.023}, "spins along a": {"Fe": 0.046, "Rh": 0.007}}}, "structure": {"cell": {"a": 6.087}, "sites": [["Ta", "4a", 0, 0, 0], ["Fe", "4c", 0.25, 0.25, 0.25], ["Rh", "4d", 0.75, 0.75, 0.75], ["Ga", "4b", 0.5, 0.5, 0.5]], "relaxed_in": "r²SCAN", "starting_structure": "a calculated one from the Open Quantum Materials Database"}, "ground_state": {"method": "r²SCAN", "program": "dft", "energy_above_hull_meV_per_atom": 37, "magnetic_order": "antiferromagnetic"}, "notes_on_the_results": {"notes": ["In the calculated order, spins are opposed in 2/3 of the Fe–Fe pairs at 4.30 Å and in none at 6.09 Å. The real crystal's pattern can be another.", "Spin–orbit coupling is added to the collinear state by second variation. In r²SCAN the spin moments within atomic spheres are Fe ±1.98, Rh ±0.16 μB.", "The spins lie in the plane at right angles to c. Along c they cost 0.171 meV per magnetic atom more, so K = −0.49 MJ/m³, to within about 0.06 from the k-points and how they are summed. The order has less symmetry than the crystal, and this is for the domain whose spins are reversed by the shortest step along [011] and kept by that along [110].", "In meV per magnetic atom, the energy along a less that along c is made of −0.122 from spin–orbit coupling in second variation with smearing, −0.034 from removing the smearing and −0.014 from the dipolar fields between the atoms (without a sample's shape). Half the change in each element's spin–orbit energy is Ta +0.130, Fe −0.158, Rh −0.017, Ga +0.009. That splits what two elements cause together equally between them, and would add up to the first part if second order were exact. Here the shares add up to −0.036, which is far from it, so they are at best a rough guide to which element causes the anisotropy.", "Orbital moments are means over a site's atoms, projected on orthogonalised (Löwdin) atomic orbitals, in second variation, and positive where parallel to the atom's spin.", "The dipolar part is summed over the spin density of the run without spin–orbit coupling. It leaves out each atom's field on itself, taking an atom to be all the points that lie nearest to it.", "In its projected form, r²SCAN sees the spin density only along the direction that is being tested, so a tilt of the spins away from that direction has no exchange field.", "By the DFT code's own check, second variation's spin–orbit part may be off even in sign, through terms of higher order in the coupling or too coarse a k-mesh.", "The finest k-mesh has 11,664 points. The directions' energies are summed on it by tetrahedra, which have no smearing but converge more slowly with the k-mesh. The density, the spin and orbital moments and the elements' shares have a Gaussian smearing of 0.1 eV. The PAW data and the cutoff, of 561 eV, are the defaults of the DFT code.", "The remaining notes are on the crystal's structure and ground state.", "In its magnetic order, a distortion strains the crystal by up to 0.4%, which is averaged out in the structure that is given."]}, "run_times": {"this_property": ["r²SCAN single point (8 atoms, 432 k-points, spin-polarised): 32 s on 4 vCPUs (Intel Xeon).", "NumPy and SciPy, dipolar sum over the spin density: 4 s on 4 vCPUs (Intel Xeon).", "r²SCAN single point with force-theorem magnetic anisotropy, continued from the converged state, 2 runs (8 atoms, 432 k-points, spin-polarised): 5.9 min (3,456-point k-mesh for the non-self-consistent bands) and 12 min (11,664-point k-mesh for the non-self-consistent bands) on 4 vCPUs (Intel Xeon).", "Together these used 74 vCPU-minutes."]}}